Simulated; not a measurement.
{"formula": "NbPd6Cu", "space_group": "P4/mmm", "property": "optical response and colour of a metal", "method": {"name": "r²SCAN", "program": "dft", "known_error": "In our tests on 21 metals, its reflectance near 633 nm missed the measured one by 4 percentage points in the median, but by 19 to 28 in copper, TiN and AuAl₂, and in an earlier test by 38 in VN."}, "notes": ["The spectrum is that of independent particles, without local fields or spin–orbit coupling. The free electrons' damping isn't calculated, but taken as 0.1 eV. The transitions between bands are smeared by 0.1 eV, and their lifetimes, which would smooth peaks and dips, are left out.", "A reflectance is a flat surface's at normal incidence, and the colour is that of its mirror reflection in daylight. They and ε are means over polarisations. The film is free-standing and has that mean ε, and the sunlight is AM1.5G. The sphere is far smaller than the wavelength, and a value for a range is a mean over photon energy.", "The lowest plasmon is taken as the first energy at which ε₁ rises through zero with an ε₂ under 2, or under 5 if that zero is sharp. The strongest peak of energy loss can lie far higher. Over 8 eV ε₁ often grazes zero, so the plasmon can be many eV wide, and another zero could have counted. Its energy hasn't been tested against measurement."], "structure": {"cell": {"a": 5.539, "c": 3.845}, "sites": [["Nb", "1a", 0, 0, 0], ["Pd", "2f", 0, 0.5, 0], ["Pd", "4k", 0.2492, 0.2492, 0.5], ["Cu", "1c", 0.5, 0.5, 0]], "relaxed_in": "r²SCAN", "starting_structure": "a guess, made by putting other elements into another crystal's structure, and relaxing or resizing it with learned potentials"}, "values": {"unscreened_plasma_energy_of_free_electrons_eV": 3.98, "polarisation_of_plasmon_and_onset": "none, as they are those of the mean ε", "lowest_plasmon_eV": 8.85, "interband_onset_eV": null, "reflectance_percent": {"450 nm": 64, "550 nm": 69, "633 nm": 64, "650 nm": 63}, "permittivity_at_633_nm": {"ε1": 6.9, "ε2": 45}, "interband_ε2": {"0.5 eV": 36, "0.75 eV": 37, "1 eV": 35, "1.25 eV": 37, "1.5 eV": 47, "2 eV": 47, "3 eV": 20, "5 eV": 5.6}, "colour_CIELAB": {"L*": 86, "a*": -3, "b*": 2, "C*": 3}, "sunlight_absorbed_by_an_opaque_piece_percent": 36, "daylight_through_a_10_nm_film_percent": 10, "width_of_hyperbolic_range_eV": 0.0, "absorption_of_a_small_sphere_in_water_um2_per_um3": {"400 to 700 nm": 9.0, "700 to 1350 nm": 2.9}, "mean_interband_ε2_from_800_to_2500_nm": 39}, "ground_state": {"method": "r²SCAN", "program": "dft", "energy_above_hull_meV_per_atom": 0, "magnetic_order": "none"}, "notes_on_the_results": {"notes": ["The mean ε₁ first rises through zero at 0.59 eV, but with an ε₂ of 43 that is too damped to count as a plasmon. The lowest zero that is sharp, or has little loss, is the plasmon at 8.85 eV.", "Up to 8 eV, the mean ε₂ of the transitions between bands has local peaks of 48 at 1.5 eV and 48 at 2.0 eV. It is already over 1 at 0.3 eV, the lowest energy that is looked at, so no onset is given. A clear window, in which it stays under 1 just above the plasmon, is looked for only where the plasmon lies under 5 eV.", "The absorption of a small sphere of it in water has no strong, clear peak between 0.5 and 5 eV, but rises to 96 μm² per μm³ by 5 eV. The sphere's plasmon needs ε₁ near −3.5 and a small ε₂."]}, "run_times": {"this_property": ["r²SCAN single point with independent-particle optics (8 atoms, 504 k-points, 252-point k-mesh for the optics, 143 bands, k·p interpolation between the k-points): 2.8 min on 4 vCPUs (Intel Xeon)."]}}